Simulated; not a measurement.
{"formula": "Ag3CuIn4Te8", "space_group": "P-4", "property": "band gap under pressure", "method": {"name": "r²SCAN+rVV10, from cells of slightly less and more volume with the shape and atoms relaxed, at 0 K", "program": "dft", "known_error": "In our tests of r²SCAN on nine mostly stiff crystals without moments, the gap's dE/d ln V was on average 1.0 eV from the measured one and its dE/dP 7 meV per GPa, though a soft crystal's error per GPa can be many times that."}, "notes": ["The remaining notes are on the crystal's structure and ground state.", "The ground state's two gaps alone don't show whether spin–orbit coupling has inverted the bands.", "r²SCAN+rVV10 puts Cu's and Ag's filled d levels too high, so such a compound's gap is typically 0.6 to 1.1 eV too narrow, and can close.", "With spin–orbit coupling a gap in r²SCAN+rVV10 is usually too narrow, unless the bands are inverted, so it needn't be nearer the real one than the gap without."], "caution": "Some of these results are doubtful; see the notes after them.", "values": {"gap_slope_with_pressure_meV_per_GPa": 60.1, "gap_slope_with_log_volume_eV": -2.8, "least_direct_gap_slope_with_log_volume_eV": null, "hydrostatic_bulk_modulus_GPa": 46.5}, "structure": {"cell": {"a": 6.39, "c": 12.734}, "sites": [["Ag", "1a", 0, 0, 0], ["Ag", "2g", 0, 0.5, 0.2578], ["Cu", "1d", 0.5, 0.5, 0.5], ["In", "1b", 0, 0, 0.5], ["In", "1c", 0.5, 0.5, 0], ["In", "2g", 0, 0.5, 0.7464], ["Te", "4h", 0.2424, 0.2506, 0.1276], ["Te", "4h", 0.2641, 0.7336, 0.3834]], "relaxed_in": "r²SCAN+rVV10", "starting_structure": "a calculated one from the Materials Project"}, "ground_state": {"method": "r²SCAN+rVV10", "program": "dft", "energy_above_hull_meV_per_atom": 5, "band_gap_eV": 0.5, "band_gap_with_spin_orbit_eV": 0.32, "magnetic_order": "none"}, "notes_on_the_results": {"notes": ["With 2% less and more volume (steps of 0.02 in ln V), and the shape and atoms relaxed, the pressure changes by +0.98 and −0.88 GPa, which is a bulk modulus of 46.5 GPa. Each 1% of volume changes a by 0.34% and c by 0.31%.", "The r²SCAN+rVV10 gap changes by +57 meV when squeezed and by −55 meV when stretched, so dE/d ln V is −2.80 eV and dE/dP is 60.1 meV per GPa.", "The least direct gap is given no slope, since the cell folds the bands of a smaller one.", "Spin–orbit coupling may invert the bands, and these values, which leave it out, could then be far off."]}, "run_times": {"this_property": ["r²SCAN+rVV10 relaxation in a fixed cell, 5 runs (16 atoms, 64 k-points): from 18 s (1 step) to 33 s (3 steps) on 16 vCPUs, summing to 2.1 min.", "r²SCAN+rVV10 single point with band energies, 3 runs (16 atoms, 64 k-points, bands at 52 k-points): 27 to 31 s each on 16 vCPUs (AMD EPYC), summing to 87 s.", "Together these used 58 vCPU-minutes."]}}